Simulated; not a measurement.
{"formula": "Zn5Al2", "space_group": "P4/mbm", "property": "Bader charges", "method": {"name": "r²SCAN, with Bader's analysis of the density", "program": "our DFT code", "known_error": "In our tests on over 100 crystals, our DFT code's and VASP's mean charges of an element differed by 0.01 e in the median, and by about 0.3 e at most, in perchlorates, where our DFT code's match a calculation with all the electrons."}, "notes": ["Sites are numbered by element in the order of the structure's list, and are given only where an element's atoms differ by 0.05 e or more.", "A Bader charge is not an oxidation state: in a salt it's usually smaller, and in an alloy it also counts how the atoms share the space.", "Our own script averages the atoms' charges, and gives any maximum of the density on a bond between two like atoms of a non-metal or metalloid to those atoms.", "Electrons between the atoms, as in an electride, count as an atom's unless the density has a maximum there."], "values": {"mean_charges_e": {"Zn": -0.37, "Al": 0.91}, "charges_of_unlike_sites_e": {"Zn1": -0.54, "Zn2": -0.32}, "mean_basin_volumes_Å3": {"Zn": 17.4, "Al": 12.0}}, "structure": {"cell": {"a": 8.543, "c": 3.043}, "sites": [["Zn", "2c", 0, 0.5, 0.5], ["Zn", "8j", 0.0599, 0.2036, 0.5], ["Al", "4g", 0.1804, 0.6804, 0]], "relaxed_in": "r²SCAN", "starting_structure": "a calculated one from the Alexandria database"}, "ground_state": {"method": "r²SCAN", "program": "our DFT code", "energy_above_hull_meV_per_atom": 83, "magnetic_order": "none"}, "run_times": {"this_property": ["Our DFT code, r²SCAN single point with Bader charges (14 atoms, 400 k-points): 39 s on 4 vCPUs (AMD EPYC)."]}}